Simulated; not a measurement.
{"step": "HCHO* → HCO* + H*", "covered_by": "CH2CHCH2*, 3 in the cell, or 3.0 a nm²", "face": "Rh(111)", "about": "Part of a network of reactions for the thermal atomic layer deposition of Rh on itself. The slab was cut from the crystal at rev-vdW-DF2's lattice (a = 3.811 Å), and is 6.6 Å thick, with its lowest 50% of atoms held. In rev-vdW-DF2's tests of this slab with Cl, CO and an adatom, a finer k-mesh than the energies' moved an energy of adsorption by up to 0.01 eV (0.6%), a wider cell (where the site was the same) by 0.04 eV (2.1%), and more held layers by 0.06 eV (3.0%), where the percentages are of those energies' mean size. The clean slab has no moment in rev-vdW-DF2, but r²SCAN+rVV10 has a magnetic state that is 3 meV an atom lower, which isn't used.", "method": "Plane-wave PAW DFT in our DFT code. rev-vdW-DF2 made the structures and vibrations, from starts that learned potentials proposed, and r²SCAN+rVV10, optB88-vdW and RPBE are single points on those structures. optB88-vdW is close kin to rev-vdW-DF2, so their agreement shows little. RPBE has no dispersion, so it binds large fragments too weakly, to the slab and to each other. A star marks what is adsorbed. Energies are electronic, with no zero-point energy unless they say so. PET-MAD ran with D3 dispersion. The slab is Rh64, with its lowest 32 atoms held, in a cell of 1.01 nm² by 22.5 Å, with a dipole correction. Its k-mesh is 2×2 shifted for structures and 3×3 shifted for energies, which are extrapolated from a Gaussian smearing of 0.2 eV. Each energy had a search for lower electronic states. rev-vdW-DF2's also tested for a magnet, and the other methods have spin only where it found one. In a bond or a structure the slab's atoms are marked (s) and the layer's (l), and z is from the slab's highest atom under the layer alone. Atoms count as bonded within 1.22 times the sum of their covalent radii plus 0.1 Å, and hollows of different stacking aren't told apart. Wavenumbers are with the slab held still, so by the reduced mass the stretch of a bond to one of its atoms is too low, by up to about half where that atom is much the lighter. The layer is held still too, so the stretch of a heavy atom's bond to one of its light atoms can be several times too low. The layer's copies are spectators, and whatever the equation names is added to them. Every structure has that same count, which stay whole on the slab but are arranged anew, and its energy is taken against the layer alone, as its own search arranged it, which needn't be the lowest way. What is added can squeeze the spectators into the rest of a small cell, which can cost more than on a wide face at this coverage. Only a metal atom that is added, bare or in a complex, may bond to spectators, and not if one of its ligands is their like. Any other bond to one counts as another species, and so as another step. Whether such a layer would form, or last at a process's temperature, isn't tested here. Each reactant and product is at its lowest found, in a cell of its own with the whole layer.", "the_layer_alone_in_rev-vdW-DF2": {"copies_by_their_bonds": {"C to 1 Rh (×3)": 3}}, "search": "The learned potential PET-MAD began 18 scans and 40 guesses with the bonds half made, tried tops in 64 further arrangements of the spectators, and refined the lowest. DFT tried 3 of its lowest paths, and a lower one may exist. Moves between sites, of the spectators too, are taken to be faster than the step.", "known_errors": ["Against 15 barriers of small molecules on Ru, Rh, Ir and NiAl, derived from measurements (three are those of functionals that match molecular beams, one of them RPBE), the mean absolute error was 0.41 eV (46% of the mean size) in rev-vdW-DF2, 0.50 (55%) in r²SCAN+rVV10, 0.35 (39%) in optB88-vdW and 0.16 (18%) in RPBE. On average rev-vdW-DF2 put the 7 from the gas 0.56 eV (77%) too low, the 5 splittings on the surface 0.29 eV (31%) too low and the 3 recombinations 0.28 eV (22%) too high. In rev-vdW-DF2, 29 differences between them of over 0.2 eV (0.87 on average) were 58% off, and 86% had the right sign. So rev-vdW-DF2 missed our pass mark (0.2 eV and 25%, with differences under 50% off and 85% right in sign). RPBE met it. Trends between faces are barely tested. No measured case had a halogen, a precursor or a large ligand, or was on Mo or a silicide.", "That check is of clean faces. Among spectators only two values were checked, water's binding among O on Ru and CO's barrier to burning among O on Rh (with 0.44 of a layer, against the measured 0.5), and the mean absolute error was 0.18 eV (20% of the mean size) in rev-vdW-DF2, 0.33 (37%) in r²SCAN+rVV10, 0.18 (21%) in optB88-vdW and 0.27 (30%) in RPBE. These are too few for a pass.", "A lower arrangement may exist. A fragment that is no step's reactant has seldom had such a start.", "Of 161 random states and tops on covered faces, a search twice as long from another seed found one lower by over 0.1 eV for 29 (18%), by 1.12 eV at most, and only a higher one for 25. It found one for 1 of the 2 that had none.", "In 14 random cases with no spin in the narrower cells, VASP's r²SCAN+rVV10 gave the saddles' heights over their two ends within 0.008 eV of this program's on average (1.0% of their mean size), and 0.04 eV at worst."], "outcome": "The top is a saddle that was converged on DFT's forces, with a negative curvature along its mode. DFT relaxations from its two sides gave the structures before and after it. Those could stop at 0.05 eV/Å, so either may be a shelf and no true minimum.", "top_above_the_reactants_eV": {"covered": {"rev-vdW-DF2": 0.09, "r²SCAN+rVV10": 0.05, "optB88-vdW": 0.17, "RPBE": 0.12, "range": "0.12 eV, 112% of their mean size (0.12 eV without RPBE)"}, "clean": {"rev-vdW-DF2": 0.13, "r²SCAN+rVV10": 0.11, "optB88-vdW": 0.22, "RPBE": 0.14}}, "top_above_the_free_molecule_eV": {"covered": {"rev-vdW-DF2": -1.03, "r²SCAN+rVV10": -1.34, "optB88-vdW": -0.93, "RPBE": 0.09, "range": "1.43 eV, 169% of their mean size (0.41 eV without RPBE)", "signs": "differ, but only by RPBE's"}, "clean": {"rev-vdW-DF2": -1.0, "r²SCAN+rVV10": -1.29, "optB88-vdW": -0.9, "RPBE": -0.21}}, "top_above_the_products_eV": {"covered": {"rev-vdW-DF2": 0.66, "r²SCAN+rVV10": 0.69, "optB88-vdW": 0.65, "RPBE": 0.63, "range": "0.06 eV, 9% of their mean size (0.04 eV without RPBE)"}}, "reaction_energy_eV": {"covered": {"rev-vdW-DF2": -0.57, "r²SCAN+rVV10": -0.63, "optB88-vdW": -0.47, "RPBE": -0.51, "range": "0.16 eV, 29% of their mean size (0.16 eV without RPBE)", "signs": "agree"}}, "rise_of_the_top_from_the_clean_face_eV": {"rev-vdW-DF2": -0.03, "r²SCAN+rVV10": -0.05, "optB88-vdW": -0.03, "RPBE": 0.29, "range": "0.34 eV, of values near zero (0.02 eV without RPBE)", "signs": "differ, but only by RPBE's"}, "rates": {"about": "By transition-state theory, at kT/h over the highest in free energy of the top and the two sides, with no tunnelling, diffusion or count of equivalent paths. Where two fragments meet, a constant is per site, and is to be multiplied by both coverages. The adsorbate's atoms vibrate harmonically on a rigid slab, with imaginary modes and those under 50 cm⁻¹ raised to that, which understates the entropy of what is loosely bound. They leave out the layer's own vibrations and the entropy of its arrangements.", "°C": [200, 300, 400], "forward": {"rev-vdW-DF2_zero_point_change_to_the_top_eV": -0.14, "rev-vdW-DF2_prefactor_over_the_top_at_300_°C_per_s": "8.1e+12", "log10_rate_constant_per_s": {"rev-vdW-DF2": [13.0, 13.1, 13.1], "r²SCAN+rVV10": [13.0, 13.1, 13.1], "optB88-vdW": [12.4, 12.6, 12.7], "RPBE": [13.0, 13.1, 13.1], "range": [0.6, 0.5, 0.4], "range_without_RPBE": [0.6, 0.5, 0.4]}}, "backward": {"rev-vdW-DF2_zero_point_change_to_the_top_eV": 0.01, "rev-vdW-DF2_prefactor_over_the_top_at_300_°C_per_s": "9.2e+12", "log10_rate_constant_per_s": {"rev-vdW-DF2": [5.5, 6.8, 7.8], "r²SCAN+rVV10": [4.8, 6.3, 7.4], "optB88-vdW": [5.9, 7.2, 8.1], "RPBE": [6.1, 7.3, 8.2], "range": [1.3, 1.0, 0.8], "range_without_RPBE": [1.1, 0.9, 0.7]}}, "from_the_gas": {"about": "Of an ideal gas that is trapped at every collision, and then either leaves or takes this step, on 15 sites a nm². It assumes a free way to where the path begins, which may be a ready hole in the layer, so the real chance may be orders of magnitude lower.", "collisions_per_site_and_s_at_10_Pa": [15000.0, 13000.0, 12000.0], "log10_chance_per_collision_if_the_way_in_is_free": {"rev-vdW-DF2": [0.0, 0.0, 0.0], "r²SCAN+rVV10": [0.0, 0.0, 0.0], "optB88-vdW": [0.0, 0.0, 0.0], "RPBE": [-4.7, -4.5, -4.3], "range": [4.7, 4.5, 4.3], "range_without_RPBE": [0.0, 0.0, 0.0]}}}, "in_rev-vdW-DF2": {"apart": {"HCHO*": "C to 1 Rh; O to 2 Rh", "HCO*": "C to 2 Rh; O to 1 Rh", "H*": "H to 3 Rh"}, "along_the_path": {"before": {"eV_against_the_top_on_the_structures_mesh": -0.02, "parting_C1–H3_Å": 1.24, "bonded": "C to 2 Rh; H to 1 Rh; O to 1 Rh"}, "top": {"eV_against_the_top_on_the_structures_mesh": 0.0, "parting_C1–H3_Å": 1.42, "bonded": "C to 2 Rh; H to 1 Rh; O to 1 Rh"}, "after": {"eV_against_the_top_on_the_structures_mesh": -0.65, "parting_C1–H3_Å": 2.83, "bonded": "C to 2 Rh; H to 3 Rh; O to 1 Rh"}}, "at_the_top": {"bonds_to_the_slab_Å": {"C1–Rh(s)": [2.11, 2.18], "H3–Rh(s)": [1.65], "O4–Rh(s)": [2.08]}, "own_bonds_Å": {"C1–H2": 1.11, "C1–O4": 1.32}, "bader_charge_e": -0.48, "bader_charges_e": {"C1": 0.49, "H2": 0.05, "H3": -0.01, "O4": -1.01}, "work_function_eV": {"the_layer_alone": 4.13, "with_it": 4.21}, "wavenumbers_cm-1": "490i 174 228 282 352 500 725 933 1172 1190 1810 2836", "to_the_nearest_spectators_Å": ["O4–H(l) 2.28", "O4–H(l) 2.64", "O4–H(l) 2.92"], "structure_Å": "C1 0.00 0.00 1.52; H2 -0.30 -0.68 2.34; H3 1.36 -0.40 1.55; O4 -0.07 1.28 1.80; Rh(s) -1.26 -0.43 -0.12; Rh(s) 1.41 -0.41 -0.10; Rh(s) 0.05 1.97 -0.16; H(l) -1.01 3.26 2.47; H(l) 1.10 3.58 2.40; H(l) -2.96 1.02 2.16"}}, "doubts": ["The barrier to getting through the layer from the gas has no estimate here, and may be what limits this step."], "run_times": ["a search for a fragment's layers with the learned potential PET-MAD (136 atoms): 3,012 s on 16 vCPUs (AMD EPYC).", "anneals by molecular dynamics, and relaxations with a learned potential, and not DFT (88 atoms): 107 s on one shared H100.", "relaxations with a learned potential, and not DFT (88 atoms): 1 s on one shared H100.", "rev-vdW-DF2 relaxation of a slab in our DFT code, 5 runs (88 atoms): 67 to 105 s each on 16 vCPUs (AMD EPYC).", "rev-vdW-DF2 single point on a slab in our DFT code, with a search for lower electronic states, 4 runs (88 to 92 atoms): 24 to 322 s each on 16 vCPUs (AMD EPYC).", "a search for a fragment's poses with the learned potential PET-MAD (68 atoms): 93 s on 16 vCPUs (AMD EPYC).", "a search for a step's saddles with the learned potential PET-MAD, 2 runs (68 to 92 atoms): 809 to 1,239 s each on 16 vCPUs (AMD EPYC).", "a search for a fragment's poses among spectators with the learned potential PET-MAD (92 atoms): 393 s on 16 vCPUs (AMD EPYC).", "rev-vdW-DF2 search for a saddle and its ends in our DFT code, with the learned potential PET-MAD choosing the steps (92 atoms): 596 s on 16 vCPUs (AMD EPYC).", "r²SCAN+rVV10 single point on a slab in our DFT code, with a search for lower electronic states, 2 runs (88 to 92 atoms): 127 to 202 s each on 16 vCPUs (AMD EPYC).", "optB88-vdW single point on a slab in our DFT code, with a search for lower electronic states, 2 runs (88 to 92 atoms): 74 to 93 s each on 16 vCPUs (AMD EPYC).", "RPBE single point on a slab in our DFT code, with a search for lower electronic states, 2 runs (88 to 92 atoms): 41 to 53 s each on 16 vCPUs (AMD EPYC).", "rev-vdW-DF2 force constants of an adsorbate by finite differences in our DFT code (92 atoms): 436 s on 16 vCPUs (AMD EPYC)."]}